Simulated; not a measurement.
{"formula": "NiSnCl6", "space_group": "P-31c", "property": "refractive index and optical absorption", "method": {"name": "r²SCAN+U+rVV10 by independent particles, moved to HSE06's gap, without excitons, local fields, phonons or spin–orbit coupling", "program": "dft", "known_error": "We have no test on magnets, and in our tests on 54 other crystals with direct gaps over 1.2 eV, it missed the refractive index measured below the gap by 3% on average."}, "notes": ["In a magnet one shift for all transitions is crude, and those within an ion's own shell, which colour many such crystals, are missing. Local fields would lower the index and the absorption most for light polarised perpendicular to its layers. In our tests on four layered semiconductors, that index less the one within the layers was 0.2 to 0.6 too high, so a large birefringence may be half the real one, and a small one many times too small or of the wrong sign.", "The onsets share the error of HSE06's gap. In our tests on 44 magnetic insulators of 3d metals, HSE06 missed the measured gap, mostly an edge of absorption, by 0.7 eV on average, and was usually too wide.", "The remaining notes are on the crystal's structure and ground state.", "In our tests on five chlorides and bromides, the gap in r²SCAN with a U was up to 1.5 eV too narrow.", "r²SCAN+U+rVV10 can choose the wrong magnetic order, or give one to a crystal that really has none."], "values": {"refractive_index_at_long_wavelengths": 1.89, "electronic_permittivity": 3.59, "refractive_index_at_589_nm": 1.94, "refractive_index_at_589_nm_by_polarisation": {"across c": 1.95, "along c": 1.91}, "birefringence_at_long_wavelengths": 0.037, "birefringence_at_589_nm": 0.041, "abbe_number": 28, "onset_of_direct_absorption_at_1_per_μm_eV": 4.38, "onset_above_band_gap_eV": 0.2, "onset_of_direct_absorption_at_10_per_μm_eV": 4.62, "direct_absorption_at_589_nm_per_μm": 0, "efficiency_of_an_ideal_solar_cell_0.5_μm_thick_by_direct_absorption_percent": 0.0}, "structure": {"cell": {"a": 6.148, "c": 11.67}, "sites": [["Ni", "2a", 0, 0, 0.25], ["Sn", "2c", "1/3", "2/3", 0.25], ["Cl", "12i", 0.0158, 0.3285, 0.1312]], "relaxed_in": "r²SCAN+U+rVV10 (U = 2.4 eV on Ni)", "starting_structure": "a calculated one, made by putting other elements into a structure from the Materials Project or the Crystallography Open Database and relaxing it with the learned potential PET-OMat"}, "ground_state": {"method": "r²SCAN+U+rVV10", "program": "dft", "energy_above_hull_meV_per_atom": 0, "magnetic_order": "antiferromagnetic"}, "notes_on_the_results": {"notes": ["Every transition is moved up by 0.84 eV, which makes the least direct gap 4.18 eV, as in HSE06. That is also its band gap.", "The transition across r²SCAN+U+rVV10's least direct gap, at Γ, is forbidden or nearly so: its Kane energy 2|p|²/m is under 0.01 eV. The first transition at that point whose mean Kane energy is 1 eV or more lies 0.35 eV higher.", "The polarisations' onsets lie close together: their spread, from where one reaches 1 per μm to where all do, is 0.01 eV.", "Up to 11 eV, the mean ε₂, smoothed by 0.1 eV, has peaks of 2.7 at 4.8 eV, 2.5 at 6.5 eV, 4.2 at 8.3 eV and 5.7 at 9.5 eV."]}, "run_times": {"this_property": ["HSE06 single point with band energies (16 atoms, 18 k-points, bands at 6 k-points, spin-polarised): 1.9 min on 16 vCPUs (Intel Xeon).", "r²SCAN+U+rVV10 single point with independent-particle optics (16 atoms, 144 k-points, 155 bands, k·p interpolation between the k-points, spin-polarised): 2.0 min on 16 vCPUs (Intel Xeon).", "r²SCAN+U+rVV10 single point with independent-particle optics (16 atoms, 144 k-points, 1 k-point for the optics, 42 empty bands, spin-polarised): 57 s on 16 vCPUs (Intel Xeon).", "Together these used 77 vCPU-minutes."]}}